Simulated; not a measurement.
{"formula": "La2AuAl6Ge4", "space_group": "R-3m", "property": "Mössbauer parameters", "of": {"nucleus": "197Au"}, "method": {"name": "r²SCAN", "program": "dft", "known_error": "Those of linear gold(I) were 11 to 38% too small, and those of square-planar gold(III) up to 1.9 mm/s off, most of all where the measured one is near zero."}, "notes": ["Spin–orbit coupling is left out, which can move the gradients at and beside Au. In our tests it moved some heavy elements' by next to nothing, and Bi's in Bi₂Se₃ by over half.", "The line was fitted to shifts from −1.47 to +2.45 mm/s, so one outside that range may be further off."], "values": {"sites": {"Au": {"isomer_shift_mm_per_s": null, "quadrupole_splitting_mm_per_s": 0.63, "Vzz_1e21_V_per_m2": 5.98, "asymmetry": 0, "Vzz_axis": "along c (towards a neighbouring Al)"}}}, "structure": {"cell": {"a": 4.259, "c": 53.244}, "sites": [["La", "6c", 0, 0, 0.4329], ["Au", "3a", 0, 0, 0], ["Al", "6c", 0, 0, 0.0485], ["Al", "6c", 0, 0, 0.1845], ["Al", "6c", 0, 0, 0.3188], ["Ge", "6c", 0, 0, 0.1362], ["Ge", "6c", 0, 0, 0.2693]], "relaxed_in": "r²SCAN", "starting_structure": "a guess, made by putting other elements into another crystal's structure, and relaxing or resizing it with learned potentials"}, "ground_state": {"method": "r²SCAN", "program": "dft", "energy_above_hull_meV_per_atom": 0, "magnetic_order": "none"}, "notes_on_the_results": {"notes": ["The parameters are for atoms at rest. Velocities are for the γ ray of 77.3 keV. The splitting has the sign of eQVzz, for the ground level's tabulated quadrupole moment Q of +547 mb (Stone, IAEA, INDC(NDS)-0833, 2021).", "At Au the isomer shift comes out as +5.51 mm/s.", "By Löwdin's projections in the DFT code, Au's d orbitals hold 9.46 electrons, and dxy + dx²−y² − (dxz + dyz)/2 − dz² is +0.01, with z along the axis of Vzz. These counts move charge from anions to cations, so they compare only between sites with like neighbours, and to about 0.03 electron. A positive imbalance makes Vzz more positive, but uneven p orbitals, which aren't counted, often outweigh it.", "The isomer shift is against a source in Pt, from the density at the nucleus by a straight line that is fitted to the measured shifts of 12 sites. It misses those by nearly a fifth of their range, so the shift isn't given as a value."]}, "run_times": {"this_property": ["r²SCAN single point with electric field gradients (13 atoms, 675 k-points): 43 s on 4 vCPUs (Intel Xeon).", "r²SCAN single point with electric field gradients on a coarser k-mesh as a check (13 atoms, 361 k-points): 26 s on 4 vCPUs (Intel Xeon).", "r²SCAN single point (13 atoms, 361 k-points): 28 s on 4 vCPUs (AMD EPYC).", "Together these used 6.5 vCPU-minutes."]}}